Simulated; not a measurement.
{"material": "amorphous ErYO₃ on 4H-SiC", "family": "amorphous insulators on GaN and silicon carbide", "design": {"channel": "4H-SiC", "host": "Y", "guest": "Er", "share": 0.5, "nitrogen": 0}, "what": "one periodic stack of partly crystallised ErYO₃ and 4H-SiC(0001), with two interfaces", "formula": "Er18Y18C120H24O66Si120", "method": "Quenched from the melt with the learned potential PET-MAD, and partly relaxed in r²SCAN (our DFT code) with the channel's inner planes held. The barriers use this stack's line-up, HSE06 edges for the channel, and dielectric-dependent PBE0 edges for the vibrating glass. The channel is two mirrored halves, whose backs are capped with hydrogen and face each other across a gap.", "check_against_measurements": {"summary": "Barriers for holes were compared with 18 photoemission values from three groups, mostly of simple oxides on GaN. A change of insulator within one group's values was 0.63 eV off, against 1.03 eV for predicting no change, but among the metal oxides alone it was hardly better than predicting no change. Barriers for electrons failed the same check (1.6 eV off, no better than no change), and oxynitrides, the interface's own dipole and the other properties are unchecked.", "properties": {"barrier for holes": {"bar": "missed, with an error in a change of 0.63 eV, where 0.5 was allowed and predicting no change gives 1.03", "least_change_taken_as_resolved": "0.65 eV"}}, "failed": {"barrier for electrons": "an error in a change of 1.63 eV, against a bar of 0.50 and 1.60 for predicting no change"}}, "known_limit": "Against 12 measured cases on GaN and SiC, ten of this method's conduction edges were within about 0.8 eV, as often high as low. MgO's was about 3 eV too low, and that of an oxide of Al and Ti 1.5 eV too high. So a change in the barrier for electrons between insulators was no better than predicting none. Where our DFT code holds a lanthanide's 4f shell in the core, it uses pslibrary's PAW files with an added f projector. That projector was set by agreement with VASP, so a repeat in VASP isn't wholly independent.", "caveats": ["The learned potential treated Er as Y. DFT has Er with its 4f shell in the core, so the edges leave out any 4f levels.", "By our own rule, a cell is partly crystallised if its cations' strongest Bragg peak is over half a perfect crystal's. Glassy ones have 0.15 to 0.4 of it, and some lie between.", "The hybrid's gaps of these glasses can miss those of real films by about 2 eV either way. Silica's is 9.9 eV against a measured 8.9 (Afanas'ev and Stesmans, 2000), and MgO's barriers on GaN are 2.3 eV for holes and 0.1 for electrons, against a measured 1.2 and 2.8 (Supardan and colleagues, 2019)."], "caution": "Some of these results are doubtful; see the notes after them.", "quench_ps": 13.8, "partly_crystallised": true, "strongest_bragg_peak_of_the_cations": 0.531, "barriers_ev": {"electrons": -0.118, "holes": 2.402}, "r2scan_gap_at_one_k_point_ev": 0.697, "largest_force_left_ev_angstrom": 0.077, "structure_from_learned_potential": {"lattice_angstrom": [[9.228, 5.328, 0.0], [-9.228, 5.328, 0.0], [0.0, 0.0, 44.882]], "sites_fractional": [["Si", 0.9987, 0.4973, 0.6105], ["Si", 0.1694, 0.8383, 0.6112], ["Si", 0.9956, 0.9943, 0.611], ["Si", 0.1657, 0.3348, 0.6124], ["Si", 0.3337, 0.6703, 0.6118], ["Si", 0.337, 0.169, 0.6117], ["Si", 0.5037, 0.5019, 0.6133], ["Si", 0.6685, 0.8331, 0.6102], ["Si", 0.4988, 0.0023, 0.6113], ["Si", 0.6706, 0.3342, 0.6117], ["Si", 0.8386, 0.6647, 0.6099], ["Si", 0.8304, 0.1618, 0.6103], ["C", 0.1662, 0.6675, 0.5973], ["C", 0.3343, 0.0031, 0.5967], ["C", 0.1667, 0.1671, 0.5985], ["C", 0.335, 0.5008, 0.5987], ["C", 0.5009, 0.8348, 0.5972], ["C", 0.5026, 0.336, 0.5979], ["C", 0.6685, 0.6653, 0.5975], ["C", 0.833, 0.9984, 0.5959], ["C", 0.6667, 0.1668, 0.5967], ["C", 0.8345, 0.4981, 0.596], ["C", 0.0014, 0.833, 0.5961], ["C", 0.9997, 0.331, 0.5972], ["Si", 0.1665, 0.667, 0.555], ["Si", 0.3335, 0.0007, 0.5547], ["Si", 0.1667, 0.1669, 0.5554], ["Si", 0.3337, 0.4999, 0.5555], ["Si", 0.5, 0.8337, 0.5549], ["Si", 0.5004, 0.334, 0.5552], ["Si", 0.6665, 0.6659, 0.5549], ["Si", 0.8331, 0.9996, 0.5543], ["Si", 0.6665, 0.1667, 0.5547], ["Si", 0.8334, 0.4995, 0.5544], ["Si", 0.0003, 0.8333, 0.5545], ["Si", 0.0001, 0.3328, 0.5548], ["C", 0.1667, 0.5, 0.5406], ["C", 0.3333, 0.8333, 0.5406], ["C", 0.1667, 1.0, 0.5406], ["C", 0.3333, 0.3333, 0.5406], ["C", 0.5, 0.6667, 0.5406], ["C", 0.5, 0.1667, 0.5406], ["C", 0.6667, 0.5, 0.5406], ["C", 0.8333, 0.8333, 0.5406], ["C", 0.6667, 1.0, 0.5406], ["C", 0.8333, 0.3333, 0.5406], ["C", 0.0, 0.6667, 0.5406], ["C", 0.0, 0.1667, 0.5406], ["Si", 0.1667, 0.5, 0.4984], ["Si", 0.3333, 0.8333, 0.4984], ["Si", 0.1667, 1.0, 0.4984], ["Si", 0.3333, 0.3333, 0.4984], ["Si", 0.5, 0.6667, 0.4984], ["Si", 0.5, 0.1667, 0.4984], ["Si", 0.6667, 0.5, 0.4984], ["Si", 0.8333, 0.8333, 0.4984], ["Si", 0.6667, 1.0, 0.4984], ["Si", 0.8333, 0.3333, 0.4984], ["Si", 0.0, 0.6667, 0.4984], ["Si", 0.0, 0.1667, 0.4984], ["C", 0.1667, 0.6667, 0.4843], ["C", 0.3333, 0.0, 0.4843], ["C", 0.1667, 0.1667, 0.4843], ["C", 0.3333, 0.5, 0.4843], ["C", 0.5, 0.8333, 0.4843], ["C", 0.5, 0.3333, 0.4843], ["C", 0.6667, 0.6667, 0.4843], ["C", 0.8333, 0.0, 0.4843], ["C", 0.6667, 0.1667, 0.4843], ["C", 0.8333, 0.5, 0.4843], ["C", 0.0, 0.8333, 0.4843], ["C", 0.0, 0.3333, 0.4843], ["Si", 0.1667, 0.6667, 0.4423], ["Si", 0.3333, 0.0, 0.4423], ["Si", 0.1667, 0.1667, 0.4423], ["Si", 0.3333, 0.5, 0.4423], ["Si", 0.5, 0.8333, 0.4423], ["Si", 0.5, 0.3333, 0.4423], ["Si", 0.6667, 0.6667, 0.4423], ["Si", 0.8333, 0.0, 0.4423], ["Si", 0.6667, 0.1667, 0.4423], ["Si", 0.8333, 0.5, 0.4423], ["Si", 0.0, 0.8333, 0.4423], ["Si", 0.0, 0.3333, 0.4423], ["C", 1.0, 0.5, 0.4284], ["C", 0.1667, 0.8333, 0.4284], ["C", 0.0, 0.0, 0.4284], ["C", 0.1667, 0.3333, 0.4284], ["C", 0.3333, 0.6667, 0.4284], ["C", 0.3333, 0.1667, 0.4284], ["C", 0.5, 0.5, 0.4284], ["C", 0.6667, 0.8333, 0.4284], ["C", 0.5, 1.0, 0.4284], ["C", 0.6667, 0.3333, 0.4284], ["C", 0.8333, 0.6667, 0.4284], ["C", 0.8333, 0.1667, 0.4284], ["Si", 1.0, 0.5, 0.3862], ["Si", 0.1667, 0.8333, 0.3862], ["Si", 0.0, 0.0, 0.3862], ["Si", 0.1667, 0.3333, 0.3862], ["Si", 0.3333, 0.6667, 0.3862], ["Si", 0.3333, 0.1667, 0.3862], ["Si", 0.5, 0.5, 0.3862], ["Si", 0.6667, 0.8333, 0.3862], ["Si", 0.5, 1.0, 0.3862], ["Si", 0.6667, 0.3333, 0.3862], ["Si", 0.8333, 0.6667, 0.3862], ["Si", 0.8333, 0.1667, 0.3862], ["C", 0.1667, 0.6667, 0.3721], ["C", 0.3333, 0.0, 0.3721], ["C", 0.1667, 0.1667, 0.3721], ["C", 0.3333, 0.5, 0.3721], ["C", 0.5, 0.8333, 0.3721], ["C", 0.5, 0.3333, 0.3721], ["C", 0.6667, 0.6667, 0.3721], ["C", 0.8333, 0.0, 0.3721], ["C", 0.6667, 0.1667, 0.3721], ["C", 0.8333, 0.5, 0.3721], ["C", 0.0, 0.8333, 0.3721], ["C", 0.0, 0.3333, 0.3721], ["H", 0.1667, 0.6667, 0.3483], ["H", 0.3333, 0.0, 0.3483], ["H", 0.1667, 0.1667, 0.3483], ["H", 0.3333, 0.5, 0.3483], ["H", 0.5, 0.8333, 0.3483], ["H", 0.5, 0.3333, 0.3483], ["H", 0.6667, 0.6667, 0.3483], ["H", 0.8333, 0.0, 0.3483], ["H", 0.6667, 0.1667, 0.3483], ["H", 0.8333, 0.5, 0.3483], ["H", 0.0, 0.8333, 0.3483], ["H", 0.0, 0.3333, 0.3483], ["Si", 0.9963, 0.5017, 0.9998], ["Si", 0.1665, 0.8362, 0.0034], ["Si", 0.9976, 0.0022, 0.0], ["Si", 0.1636, 0.3338, 0.9989], ["Si", 0.3314, 0.671, 0.9996], ["Si", 0.3308, 0.1688, 0.0004], ["Si", 0.5003, 0.5049, 0.9984], ["Si", 0.6644, 0.8363, 0.999], ["Si", 0.5022, 0.0087, 0.0008], ["Si", 0.6634, 0.3386, 1.0], ["Si", 0.8348, 0.6716, 0.0], ["Si", 0.8311, 0.1665, 0.0001], ["C", 0.1646, 0.6676, 0.0143], ["C", 0.333, 0.0031, 0.0148], ["C", 0.1643, 0.1685, 0.0141], ["C", 0.3316, 0.5029, 0.013], ["C", 0.4983, 0.8372, 0.0137], ["C", 0.4965, 0.3364, 0.0142], ["C", 0.6665, 0.6702, 0.0136], ["C", 0.8311, 0.9999, 0.0144], ["C", 0.6675, 0.1728, 0.0146], ["C", 0.8319, 0.5034, 0.0142], ["C", 0.0002, 0.837, 0.0145], ["C", 0.999, 0.3358, 0.0138], ["Si", 0.1664, 0.6665, 0.0564], ["Si", 0.3332, 0.0005, 0.0567], ["Si", 0.1662, 0.1674, 0.0559], ["Si", 0.3332, 0.5003, 0.0554], ["Si", 0.5001, 0.8338, 0.0558], ["Si", 0.4994, 0.3343, 0.0559], ["Si", 0.6664, 0.6671, 0.0556], ["Si", 0.8328, 0.9997, 0.056], ["Si", 0.6671, 0.168, 0.0561], ["Si", 0.8328, 0.5002, 0.056], ["Si", 0.9999, 0.8339, 0.0565], ["Si", 0.9999, 0.3337, 0.0557], ["C", 0.1667, 0.5, 0.07], ["C", 0.3333, 0.8333, 0.07], ["C", 0.1667, 1.0, 0.07], ["C", 0.3333, 0.3333, 0.07], ["C", 0.5, 0.6667, 0.07], ["C", 0.5, 0.1667, 0.07], ["C", 0.6667, 0.5, 0.07], ["C", 0.8333, 0.8333, 0.07], ["C", 0.6667, 1.0, 0.07], ["C", 0.8333, 0.3333, 0.07], ["C", 0.0, 0.6667, 0.07], ["C", 0.0, 0.1667, 0.07], ["Si", 0.1667, 0.5, 0.1122], ["Si", 0.3333, 0.8333, 0.1122], ["Si", 0.1667, 1.0, 0.1122], ["Si", 0.3333, 0.3333, 0.1122], ["Si", 0.5, 0.6667, 0.1122], ["Si", 0.5, 0.1667, 0.1122], ["Si", 0.6667, 0.5, 0.1122], ["Si", 0.8333, 0.8333, 0.1122], ["Si", 0.6667, 1.0, 0.1122], ["Si", 0.8333, 0.3333, 0.1122], ["Si", 0.0, 0.6667, 0.1122], ["Si", 0.0, 0.1667, 0.1122], ["C", 0.1667, 0.6667, 0.1263], ["C", 0.3333, 0.0, 0.1263], ["C", 0.1667, 0.1667, 0.1263], ["C", 0.3333, 0.5, 0.1263], ["C", 0.5, 0.8333, 0.1263], ["C", 0.5, 0.3333, 0.1263], ["C", 0.6667, 0.6667, 0.1263], ["C", 0.8333, 0.0, 0.1263], ["C", 0.6667, 0.1667, 0.1263], ["C", 0.8333, 0.5, 0.1263], ["C", 0.0, 0.8333, 0.1263], ["C", 0.0, 0.3333, 0.1263], ["Si", 0.1667, 0.6667, 0.1683], ["Si", 0.3333, 0.0, 0.1683], ["Si", 0.1667, 0.1667, 0.1683], ["Si", 0.3333, 0.5, 0.1683], ["Si", 0.5, 0.8333, 0.1683], ["Si", 0.5, 0.3333, 0.1683], ["Si", 0.6667, 0.6667, 0.1683], ["Si", 0.8333, 0.0, 0.1683], ["Si", 0.6667, 0.1667, 0.1683], ["Si", 0.8333, 0.5, 0.1683], ["Si", 0.0, 0.8333, 0.1683], ["Si", 0.0, 0.3333, 0.1683], ["C", 1.0, 0.5, 0.1822], ["C", 0.1667, 0.8333, 0.1822], ["C", 0.0, 0.0, 0.1822], ["C", 0.1667, 0.3333, 0.1822], ["C", 0.3333, 0.6667, 0.1822], ["C", 0.3333, 0.1667, 0.1822], ["C", 0.5, 0.5, 0.1822], ["C", 0.6667, 0.8333, 0.1822], ["C", 0.5, 1.0, 0.1822], ["C", 0.6667, 0.3333, 0.1822], ["C", 0.8333, 0.6667, 0.1822], ["C", 0.8333, 0.1667, 0.1822], ["Si", 1.0, 0.5, 0.2244], ["Si", 0.1667, 0.8333, 0.2244], ["Si", 0.0, 0.0, 0.2244], ["Si", 0.1667, 0.3333, 0.2244], ["Si", 0.3333, 0.6667, 0.2244], ["Si", 0.3333, 0.1667, 0.2244], ["Si", 0.5, 0.5, 0.2244], ["Si", 0.6667, 0.8333, 0.2244], ["Si", 0.5, 1.0, 0.2244], ["Si", 0.6667, 0.3333, 0.2244], ["Si", 0.8333, 0.6667, 0.2244], ["Si", 0.8333, 0.1667, 0.2244], ["C", 0.1667, 0.6667, 0.2385], ["C", 0.3333, 0.0, 0.2385], ["C", 0.1667, 0.1667, 0.2385], ["C", 0.3333, 0.5, 0.2385], ["C", 0.5, 0.8333, 0.2385], ["C", 0.5, 0.3333, 0.2385], ["C", 0.6667, 0.6667, 0.2385], ["C", 0.8333, 0.0, 0.2385], ["C", 0.6667, 0.1667, 0.2385], ["C", 0.8333, 0.5, 0.2385], ["C", 0.0, 0.8333, 0.2385], ["C", 0.0, 0.3333, 0.2385], ["H", 0.1667, 0.6667, 0.2623], ["H", 0.3333, 0.0, 0.2623], ["H", 0.1667, 0.1667, 0.2623], ["H", 0.3333, 0.5, 0.2623], ["H", 0.5, 0.8333, 0.2623], ["H", 0.5, 0.3333, 0.2623], ["H", 0.6667, 0.6667, 0.2623], ["H", 0.8333, 0.0, 0.2623], ["H", 0.6667, 0.1667, 0.2623], ["H", 0.8333, 0.5, 0.2623], ["H", 0.0, 0.8333, 0.2623], ["H", 0.0, 0.3333, 0.2623], ["O", 0.6299, 0.5069, 0.7134], ["Er", 0.8068, 0.8969, 0.805], ["Er", 0.324, 0.5017, 0.9315], ["O", 0.6528, 0.3495, 0.9641], ["O", 0.7091, 0.7092, 0.9021], ["O", 0.6756, 0.8333, 0.6468], ["Er", 0.4306, 0.3722, 0.7461], ["O", 0.9684, 0.3063, 0.7567], ["O", 0.8483, 0.6849, 0.964], ["Y", 0.1021, 0.691, 0.9295], ["O", 0.1222, 0.5101, 0.9103], ["O", 0.1725, 0.8479, 0.6474], ["O", 0.8504, 0.6589, 0.6463], ["O", 0.9946, 0.8719, 0.8186], ["Y", 0.4964, 0.1809, 0.9311], ["O", 0.1616, 0.3267, 0.9624], ["O", 0.3979, 0.3229, 0.8031], ["Y", 0.9441, 0.3097, 0.6804], ["Y", 0.8997, 0.2844, 0.8051], ["O", 0.3498, 0.5533, 0.7586], ["Er", 0.337, 0.5414, 0.6819], ["O", 0.7754, 0.4225, 0.768], ["Er", 0.573, 0.7701, 0.8672], ["O", 0.1025, 0.5182, 0.8067], ["O", 0.7304, 0.1759, 0.7038], ["O", 0.1744, 0.1006, 0.7564], ["O", 0.925, 0.2815, 0.8564], ["O", 0.3655, 0.3285, 0.9129], ["Er", 0.0717, 0.7183, 0.8096], ["Y", 0.5591, 0.7715, 0.7505], ["O", 0.2905, 0.4693, 0.8514], ["O", 0.995, 0.1322, 0.8094], ["O", 0.9867, 0.9838, 0.647], ["O", 0.0259, 0.9402, 0.8983], ["O", 0.4959, 0.0067, 0.6475], ["O", 0.5044, 0.0277, 0.9651], ["O", 0.4202, 0.6859, 0.9029], ["O", 0.9077, 0.6108, 0.9056], ["O", 0.5129, 0.5085, 0.6514], ["O", 0.7197, 0.2837, 0.9119], ["Er", 0.8139, 0.6353, 0.7459], ["Er", 0.1166, 0.5133, 0.8604], ["O", 0.3259, 0.1581, 0.9644], ["Er", 0.2956, 0.9639, 0.8692], ["O", 0.4678, 0.9232, 0.7552], ["Er", 0.8235, 0.9236, 0.9261], ["Y", 0.5197, 0.979, 0.8057], ["O", 0.582, 0.553, 0.8442], ["O", 0.996, 0.997, 0.964], ["Y", 0.282, 0.9601, 0.7511], ["Y", 0.4046, 0.3446, 0.8649], ["O", 0.9966, 0.5085, 0.9637], ["Er", 0.6327, 0.9767, 0.6745], ["Er", 0.4884, 0.865, 0.9328], ["O", 0.6751, 0.3381, 0.6479], ["Y", 0.8859, 0.7339, 0.8679], ["O", 0.4819, 0.1881, 0.8793], ["Er", 0.4131, 0.5411, 0.808], ["Er", 0.7228, 0.698, 0.6779], ["O", 0.4708, 0.19, 0.735], ["Y", 0.1299, 0.5318, 0.7529], ["Y", 0.1923, 0.1054, 0.8058], ["Er", 0.5226, 0.3179, 0.6797], ["O", 0.3326, 0.6727, 0.648], ["O", 0.2953, 0.9615, 0.8007], ["O", 0.8636, 0.5705, 0.8315], ["O", 0.1392, 0.7368, 0.8585], ["O", 0.3246, 0.6768, 0.9631], ["O", 0.0922, 0.725, 0.7589], ["O", 0.9177, 0.7352, 0.7046], ["Y", 0.9663, 0.1008, 0.7478], ["O", 0.99, 0.4866, 0.6471], ["O", 0.3145, 0.9243, 0.9168], ["Y", 0.0405, 0.6756, 0.6742], ["O", 0.6709, 0.9764, 0.9018], ["O", 0.5055, 0.516, 0.9623], ["O", 0.8051, 0.8553, 0.7555], ["O", 0.55, 0.7523, 0.7026], ["Y", 0.6759, 0.1624, 0.8702], ["Y", 0.7103, 0.5399, 0.9313], ["O", 0.8295, 0.158, 0.9646], ["O", 0.3297, 0.3379, 0.7021], ["O", 0.2155, 0.1322, 0.855], ["O", 0.4882, 0.9423, 0.8541], ["O", 0.5525, 0.784, 0.8095], ["O", 0.991, 0.1513, 0.7026], ["O", 0.3437, 0.179, 0.6487], ["O", 0.9929, 0.1684, 0.9105], ["O", 0.8211, 0.1485, 0.6468], ["Er", 0.1491, 0.146, 0.6736], ["O", 0.1593, 0.3367, 0.6504], ["Y", 0.923, 0.3167, 0.9302], ["Y", 0.1599, 0.1326, 0.9307], ["Y", 0.9982, 0.1099, 0.8633], ["O", 0.8025, 0.905, 0.8541], ["O", 0.611, 0.5721, 0.7757], ["O", 0.6634, 0.2198, 0.8203], ["Er", 0.6802, 0.2009, 0.7472], ["Er", 0.6617, 0.4354, 0.8094], ["O", 0.1277, 0.5318, 0.7032], ["O", 0.6564, 0.8418, 0.9628], ["O", 0.7391, 0.064, 0.781]]}, "structure_after_r2scan": {"lattice_angstrom": [[9.228, 5.328, 0.0], [-9.228, 5.328, 0.0], [0.0, 0.0, 44.882]], "sites_fractional": [["Si", 0.9983, 0.4949, 0.6102], ["Si", 0.1692, 0.8355, 0.611], ["Si", 0.998, 0.9946, 0.6106], ["Si", 0.1661, 0.3322, 0.6119], ["Si", 0.334, 0.6673, 0.6117], ["Si", 0.3368, 0.1666, 0.6112], ["Si", 0.5038, 0.4996, 0.6128], ["Si", 0.67, 0.8312, 0.6101], ["Si", 0.4998, 0.9995, 0.6111], ["Si", 0.6702, 0.3325, 0.6115], ["Si", 0.8386, 0.6639, 0.6097], ["Si", 0.8304, 0.1601, 0.61], ["C", 0.1665, 0.6652, 0.5974], ["C", 0.3349, 0.0007, 0.5969], ["C", 0.1679, 0.1662, 0.5979], ["C", 0.3351, 0.4986, 0.5986], ["C", 0.5016, 0.8324, 0.5972], ["C", 0.5024, 0.3339, 0.5977], ["C", 0.6686, 0.6636, 0.5973], ["C", 0.8338, 0.9972, 0.5959], ["C", 0.6668, 0.1654, 0.5967], ["C", 0.8345, 0.4969, 0.596], ["C", 0.0019, 0.8319, 0.596], ["C", 0.9999, 0.3292, 0.5972], ["Si", 0.1665, 0.6665, 0.555], ["Si", 0.3336, 0.0002, 0.5548], ["Si", 0.1669, 0.1668, 0.5551], ["Si", 0.3338, 0.4994, 0.5554], ["Si", 0.5002, 0.8333, 0.555], ["Si", 0.5004, 0.3337, 0.5551], ["Si", 0.6666, 0.6656, 0.5548], ["Si", 0.8332, 0.9994, 0.5543], ["Si", 0.6665, 0.1664, 0.5548], ["Si", 0.8334, 0.4992, 0.5544], ["Si", 0.0004, 0.833, 0.5545], ["Si", 0.0, 0.3324, 0.5547], ["C", 0.1667, 0.5, 0.5406], ["C", 0.3333, 0.8333, 0.5406], ["C", 0.1667, 1.0, 0.5406], ["C", 0.3333, 0.3333, 0.5406], ["C", 0.5, 0.6667, 0.5406], ["C", 0.5, 0.1667, 0.5406], ["C", 0.6667, 0.5, 0.5406], ["C", 0.8333, 0.8333, 0.5406], ["C", 0.6667, 1.0, 0.5406], ["C", 0.8333, 0.3333, 0.5406], ["C", 0.0, 0.6667, 0.5406], ["C", 0.0, 0.1667, 0.5406], ["Si", 0.1667, 0.5, 0.4984], ["Si", 0.3333, 0.8333, 0.4984], ["Si", 0.1667, 1.0, 0.4984], ["Si", 0.3333, 0.3333, 0.4984], ["Si", 0.5, 0.6667, 0.4984], ["Si", 0.5, 0.1667, 0.4984], ["Si", 0.6667, 0.5, 0.4984], ["Si", 0.8333, 0.8333, 0.4984], ["Si", 0.6667, 1.0, 0.4984], ["Si", 0.8333, 0.3333, 0.4984], ["Si", 0.0, 0.6667, 0.4984], ["Si", 0.0, 0.1667, 0.4984], ["C", 0.1667, 0.6667, 0.4843], ["C", 0.3333, 0.0, 0.4843], ["C", 0.1667, 0.1667, 0.4843], ["C", 0.3333, 0.5, 0.4843], ["C", 0.5, 0.8333, 0.4843], ["C", 0.5, 0.3333, 0.4843], ["C", 0.6667, 0.6667, 0.4843], ["C", 0.8333, 0.0, 0.4843], ["C", 0.6667, 0.1667, 0.4843], ["C", 0.8333, 0.5, 0.4843], ["C", 0.0, 0.8333, 0.4843], ["C", 0.0, 0.3333, 0.4843], ["Si", 0.1667, 0.6667, 0.4423], ["Si", 0.3333, 0.0, 0.4423], ["Si", 0.1667, 0.1667, 0.4423], ["Si", 0.3333, 0.5, 0.4423], ["Si", 0.5, 0.8333, 0.4423], ["Si", 0.5, 0.3333, 0.4423], ["Si", 0.6667, 0.6667, 0.4423], ["Si", 0.8333, 0.0, 0.4423], ["Si", 0.6667, 0.1667, 0.4423], ["Si", 0.8333, 0.5, 0.4423], ["Si", 0.0, 0.8333, 0.4423], ["Si", 0.0, 0.3333, 0.4423], ["C", 1.0, 0.5, 0.4284], ["C", 0.1667, 0.8333, 0.4284], ["C", 0.0, 0.0, 0.4284], ["C", 0.1667, 0.3333, 0.4284], ["C", 0.3333, 0.6667, 0.4284], ["C", 0.3333, 0.1667, 0.4284], ["C", 0.5, 0.5, 0.4284], ["C", 0.6667, 0.8333, 0.4284], ["C", 0.5, 1.0, 0.4284], ["C", 0.6667, 0.3333, 0.4284], ["C", 0.8333, 0.6667, 0.4284], ["C", 0.8333, 0.1667, 0.4284], ["Si", 1.0, 0.5, 0.3862], ["Si", 0.1667, 0.8333, 0.3862], ["Si", 0.0, 0.0, 0.3862], ["Si", 0.1667, 0.3333, 0.3862], ["Si", 0.3333, 0.6667, 0.3862], ["Si", 0.3333, 0.1667, 0.3862], ["Si", 0.5, 0.5, 0.3862], ["Si", 0.6667, 0.8333, 0.3862], ["Si", 0.5, 1.0, 0.3862], ["Si", 0.6667, 0.3333, 0.3862], ["Si", 0.8333, 0.6667, 0.3862], ["Si", 0.8333, 0.1667, 0.3862], ["C", 0.1667, 0.6667, 0.3721], ["C", 0.3333, 0.0, 0.3721], ["C", 0.1667, 0.1667, 0.3721], ["C", 0.3333, 0.5, 0.3721], ["C", 0.5, 0.8333, 0.3721], ["C", 0.5, 0.3333, 0.3721], ["C", 0.6667, 0.6667, 0.3721], ["C", 0.8333, 0.0, 0.3721], ["C", 0.6667, 0.1667, 0.3721], ["C", 0.8333, 0.5, 0.3721], ["C", 0.0, 0.8333, 0.3721], ["C", 0.0, 0.3333, 0.3721], ["H", 0.1667, 0.6667, 0.3483], ["H", 0.3333, 0.0, 0.3483], ["H", 0.1667, 0.1667, 0.3483], ["H", 0.3333, 0.5, 0.3483], ["H", 0.5, 0.8333, 0.3483], ["H", 0.5, 0.3333, 0.3483], ["H", 0.6667, 0.6667, 0.3483], ["H", 0.8333, 0.0, 0.3483], ["H", 0.6667, 0.1667, 0.3483], ["H", 0.8333, 0.5, 0.3483], ["H", 0.0, 0.8333, 0.3483], ["H", 0.0, 0.3333, 0.3483], ["Si", 0.9951, 0.4994, 0.9982], ["Si", 0.1662, 0.8355, 0.0084], ["Si", 0.9972, 0.0016, 0.9996], ["Si", 0.1632, 0.3319, 0.998], ["Si", 0.3324, 0.6686, 0.9985], ["Si", 0.3307, 0.1675, 0.9996], ["Si", 0.5008, 0.5027, 0.9979], ["Si", 0.6654, 0.8344, 0.9986], ["Si", 0.5027, 0.0049, 0.0003], ["Si", 0.6629, 0.3353, 0.9994], ["Si", 0.8327, 0.6693, 0.9994], ["Si", 0.8301, 0.1644, 0.9997], ["C", 0.1645, 0.6662, 0.0131], ["C", 0.3339, 0.0022, 0.0144], ["C", 0.1645, 0.1672, 0.0134], ["C", 0.3315, 0.501, 0.0122], ["C", 0.4983, 0.8346, 0.0131], ["C", 0.4966, 0.3343, 0.0135], ["C", 0.6661, 0.6684, 0.0133], ["C", 0.8312, 0.9986, 0.014], ["C", 0.6664, 0.1702, 0.0141], ["C", 0.8319, 0.5018, 0.0132], ["C", 0.9991, 0.8355, 0.0142], ["C", 0.9988, 0.3348, 0.0129], ["Si", 0.1662, 0.6656, 0.0566], ["Si", 0.3342, 0.0011, 0.0571], ["Si", 0.1662, 0.1676, 0.0556], ["Si", 0.3334, 0.5, 0.055], ["Si", 0.5004, 0.8333, 0.0555], ["Si", 0.4992, 0.334, 0.0556], ["Si", 0.6661, 0.6664, 0.0554], ["Si", 0.8329, 0.9997, 0.0558], ["Si", 0.6671, 0.1675, 0.0559], ["Si", 0.8324, 0.4994, 0.0555], ["Si", 0.999, 0.8336, 0.057], ["Si", 0.9995, 0.3334, 0.0553], ["C", 0.1667, 0.5, 0.07], ["C", 0.3333, 0.8333, 0.07], ["C", 0.1667, 1.0, 0.07], ["C", 0.3333, 0.3333, 0.07], ["C", 0.5, 0.6667, 0.07], ["C", 0.5, 0.1667, 0.07], ["C", 0.6667, 0.5, 0.07], ["C", 0.8333, 0.8333, 0.07], ["C", 0.6667, 1.0, 0.07], ["C", 0.8333, 0.3333, 0.07], ["C", 0.0, 0.6667, 0.07], ["C", 0.0, 0.1667, 0.07], ["Si", 0.1667, 0.5, 0.1122], ["Si", 0.3333, 0.8333, 0.1122], ["Si", 0.1667, 1.0, 0.1122], ["Si", 0.3333, 0.3333, 0.1122], ["Si", 0.5, 0.6667, 0.1122], ["Si", 0.5, 0.1667, 0.1122], ["Si", 0.6667, 0.5, 0.1122], ["Si", 0.8333, 0.8333, 0.1122], ["Si", 0.6667, 1.0, 0.1122], ["Si", 0.8333, 0.3333, 0.1122], ["Si", 0.0, 0.6667, 0.1122], ["Si", 0.0, 0.1667, 0.1122], ["C", 0.1667, 0.6667, 0.1263], ["C", 0.3333, 0.0, 0.1263], ["C", 0.1667, 0.1667, 0.1263], ["C", 0.3333, 0.5, 0.1263], ["C", 0.5, 0.8333, 0.1263], ["C", 0.5, 0.3333, 0.1263], ["C", 0.6667, 0.6667, 0.1263], ["C", 0.8333, 0.0, 0.1263], ["C", 0.6667, 0.1667, 0.1263], ["C", 0.8333, 0.5, 0.1263], ["C", 0.0, 0.8333, 0.1263], ["C", 0.0, 0.3333, 0.1263], ["Si", 0.1667, 0.6667, 0.1683], ["Si", 0.3333, 0.0, 0.1683], ["Si", 0.1667, 0.1667, 0.1683], ["Si", 0.3333, 0.5, 0.1683], ["Si", 0.5, 0.8333, 0.1683], ["Si", 0.5, 0.3333, 0.1683], ["Si", 0.6667, 0.6667, 0.1683], ["Si", 0.8333, 0.0, 0.1683], ["Si", 0.6667, 0.1667, 0.1683], ["Si", 0.8333, 0.5, 0.1683], ["Si", 0.0, 0.8333, 0.1683], ["Si", 0.0, 0.3333, 0.1683], ["C", 1.0, 0.5, 0.1822], ["C", 0.1667, 0.8333, 0.1822], ["C", 0.0, 0.0, 0.1822], ["C", 0.1667, 0.3333, 0.1822], ["C", 0.3333, 0.6667, 0.1822], ["C", 0.3333, 0.1667, 0.1822], ["C", 0.5, 0.5, 0.1822], ["C", 0.6667, 0.8333, 0.1822], ["C", 0.5, 1.0, 0.1822], ["C", 0.6667, 0.3333, 0.1822], ["C", 0.8333, 0.6667, 0.1822], ["C", 0.8333, 0.1667, 0.1822], ["Si", 1.0, 0.5, 0.2244], ["Si", 0.1667, 0.8333, 0.2244], ["Si", 0.0, 0.0, 0.2244], ["Si", 0.1667, 0.3333, 0.2244], ["Si", 0.3333, 0.6667, 0.2244], ["Si", 0.3333, 0.1667, 0.2244], ["Si", 0.5, 0.5, 0.2244], ["Si", 0.6667, 0.8333, 0.2244], ["Si", 0.5, 1.0, 0.2244], ["Si", 0.6667, 0.3333, 0.2244], ["Si", 0.8333, 0.6667, 0.2244], ["Si", 0.8333, 0.1667, 0.2244], ["C", 0.1667, 0.6667, 0.2385], ["C", 0.3333, 0.0, 0.2385], ["C", 0.1667, 0.1667, 0.2385], ["C", 0.3333, 0.5, 0.2385], ["C", 0.5, 0.8333, 0.2385], ["C", 0.5, 0.3333, 0.2385], ["C", 0.6667, 0.6667, 0.2385], ["C", 0.8333, 0.0, 0.2385], ["C", 0.6667, 0.1667, 0.2385], ["C", 0.8333, 0.5, 0.2385], ["C", 0.0, 0.8333, 0.2385], ["C", 0.0, 0.3333, 0.2385], ["H", 0.1667, 0.6667, 0.2623], ["H", 0.3333, 0.0, 0.2623], ["H", 0.1667, 0.1667, 0.2623], ["H", 0.3333, 0.5, 0.2623], ["H", 0.5, 0.8333, 0.2623], ["H", 0.5, 0.3333, 0.2623], ["H", 0.6667, 0.6667, 0.2623], ["H", 0.8333, 0.0, 0.2623], ["H", 0.6667, 0.1667, 0.2623], ["H", 0.8333, 0.5, 0.2623], ["H", 0.0, 0.8333, 0.2623], ["H", 0.0, 0.3333, 0.2623], ["O", 0.6285, 0.4978, 0.7133], ["Er", 0.8114, 0.8834, 0.804], ["Er", 0.3317, 0.494, 0.9317], ["O", 0.6537, 0.342, 0.9631], ["O", 0.7112, 0.6962, 0.9008], ["O", 0.6793, 0.8292, 0.6468], ["Er", 0.4381, 0.3645, 0.7449], ["O", 0.9875, 0.2968, 0.7569], ["O", 0.8456, 0.687, 0.9634], ["Y", 0.1202, 0.6742, 0.9237], ["O", 0.1291, 0.4886, 0.9073], ["O", 0.1707, 0.8413, 0.6473], ["O", 0.8489, 0.6585, 0.6461], ["O", 0.9954, 0.8558, 0.8178], ["Y", 0.4991, 0.1704, 0.9309], ["O", 0.1608, 0.3235, 0.9611], ["O", 0.4002, 0.3065, 0.7988], ["Y", 0.9477, 0.3041, 0.6803], ["Y", 0.9015, 0.2687, 0.8032], ["O", 0.361, 0.5449, 0.7587], ["Er", 0.3375, 0.5359, 0.6813], ["O", 0.765, 0.3972, 0.7655], ["Er", 0.5768, 0.7674, 0.8678], ["O", 0.1003, 0.5055, 0.8062], ["O", 0.734, 0.1655, 0.7041], ["O", 0.1654, 0.0731, 0.7554], ["O", 0.9299, 0.2669, 0.8544], ["O", 0.36, 0.3195, 0.9113], ["Er", 0.0765, 0.7059, 0.8094], ["Y", 0.5633, 0.7642, 0.7498], ["O", 0.2955, 0.4544, 0.8482], ["O", 0.9928, 0.1119, 0.8083], ["O", 0.9952, 0.99, 0.6465], ["O", 0.0226, 0.9291, 0.8973], ["O", 0.5006, 0.0006, 0.6474], ["O", 0.5008, 0.0161, 0.9643], ["O", 0.4242, 0.6771, 0.9031], ["O", 0.9146, 0.6004, 0.9042], ["O", 0.5133, 0.5042, 0.6512], ["O", 0.7239, 0.2712, 0.911], ["Er", 0.8116, 0.6199, 0.7454], ["Er", 0.1218, 0.4926, 0.8574], ["O", 0.3257, 0.1503, 0.9635], ["Er", 0.3039, 0.9511, 0.868], ["O", 0.4718, 0.9194, 0.7539], ["Er", 0.8257, 0.9064, 0.9259], ["Y", 0.523, 0.9654, 0.8047], ["O", 0.5857, 0.5281, 0.8418], ["O", 0.9948, 0.9925, 0.9633], ["Y", 0.2762, 0.9427, 0.75], ["Y", 0.4065, 0.3303, 0.8642], ["O", 0.0009, 0.5088, 0.9617], ["Er", 0.6397, 0.9737, 0.6736], ["Er", 0.4956, 0.8556, 0.9332], ["O", 0.6718, 0.3362, 0.6478], ["Y", 0.8843, 0.718, 0.8663], ["O", 0.4836, 0.173, 0.879], ["Er", 0.4313, 0.5294, 0.8069], ["Er", 0.7167, 0.6868, 0.6777], ["O", 0.4652, 0.1769, 0.7319], ["Y", 0.1397, 0.5209, 0.753], ["Y", 0.1939, 0.0908, 0.8045], ["Er", 0.5183, 0.313, 0.6787], ["O", 0.3328, 0.6653, 0.6478], ["O", 0.2962, 0.9451, 0.8], ["O", 0.8661, 0.5593, 0.8286], ["O", 0.1484, 0.7208, 0.8577], ["O", 0.3238, 0.6712, 0.9617], ["O", 0.0926, 0.7093, 0.759], ["O", 0.9093, 0.7209, 0.7044], ["Y", 0.9643, 0.0851, 0.7466], ["O", 0.9888, 0.4814, 0.6469], ["O", 0.3209, 0.9085, 0.9147], ["Y", 0.0366, 0.6692, 0.6738], ["O", 0.6718, 0.9567, 0.901], ["O", 0.5064, 0.5103, 0.9615], ["O", 0.8029, 0.8365, 0.755], ["O", 0.5507, 0.7435, 0.7018], ["Y", 0.6813, 0.1511, 0.8696], ["Y", 0.7218, 0.5336, 0.9311], ["O", 0.8253, 0.1536, 0.9642], ["O", 0.3313, 0.3344, 0.7017], ["O", 0.2202, 0.1159, 0.8537], ["O", 0.4935, 0.9294, 0.8533], ["O", 0.5592, 0.772, 0.8081], ["O", 0.9893, 0.1399, 0.7017], ["O", 0.3431, 0.1769, 0.6483], ["O", 0.9839, 0.1489, 0.9097], ["O", 0.8203, 0.1455, 0.6466], ["Er", 0.1529, 0.1466, 0.6734], ["O", 0.1608, 0.332, 0.6502], ["Y", 0.9287, 0.3067, 0.93], ["Y", 0.1577, 0.1253, 0.9303], ["Y", 0.9995, 0.091, 0.8627], ["O", 0.8009, 0.8891, 0.8524], ["O", 0.6183, 0.5562, 0.7755], ["O", 0.6647, 0.2043, 0.8195], ["Er", 0.663, 0.1773, 0.7457], ["Er", 0.6655, 0.4174, 0.8079], ["O", 0.1333, 0.522, 0.703], ["O", 0.6588, 0.8371, 0.9621], ["O", 0.7402, 0.0501, 0.7784]]}, "definitions": "The barrier for holes is the channel's valence edge less the insulator's, and that for electrons is the insulator's conduction edge less the channel's. By our own rule, the glass's valence edge passes over one filled level for every 20 anions, which in oxides usually puts it 0.2 to 0.7 eV under the highest, and with nitrogen can put it further. Its conduction edge passes over up to as many empty levels that are spread over fewer than ten atoms.", "notes_on_the_results": {"caveats": ["Half or more of this design's stacks partly crystallised, so its mean barriers aren't those of a wholly amorphous insulator."]}, "run_times": ["r²SCAN and HSE06 on the channel's crystal in our DFT code (8 atoms): 8 s on 16 vCPUs (Intel Xeon).", "melt, quench and vibrations of the glass with PET-MAD, 6 runs (100 atoms): 722 to 1,623 s each on 4 vCPUs (Intel Xeon).", "r²SCAN relaxation of the glass in our DFT code, 6 runs (100 atoms): 269 to 690 s each on 16 vCPUs (Intel Xeon).", "levels of the glass in our DFT code, once with HSE06 and twice with dielectric-dependent PBE0, 6 runs (100 atoms): 216 to 736 s each on 16 vCPUs (AMD EPYC, Intel Xeon).", "melt and quench of the insulator on the channel with PET-MAD, 10 runs (270 atoms): 977 to 1,685 s each on 16 vCPUs (AMD EPYC, Intel Xeon).", "r²SCAN relaxation of the stack in our DFT code, 10 runs (366 atoms): 201 to 440 s each on 16 vCPUs (AMD EPYC, Intel Xeon)."]}